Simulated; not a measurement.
{"formula": "LiBO2", "space_group": "I-42d", "property": "point defect", "of": {"defect": "interstitial B"}, "method": {"name": "r²SCAN supercell at one k-point, searched from several starting structures in PBEsol, relaxed in VASP, given its energies by single points in our DFT code, corrected for its size, and set against HSE06's band edges", "program": "VASP 6.6.1 for the supercells' structures, with our DFT code for their energies, our DFT code for the band edges and the permittivity, and pydefect 0.10.1 for the correction", "known_error": "This sort of defect wasn't checked systematically, but donors' levels deeper than 0.1 eV were 0.4 eV from measured ones on average, and anion vacancies' 0.6 eV; formation energies were 0.5 eV off for Schottky and Frenkel pairs, nearly all in halides, and a like calculation of neutral oxygen vacancies was 0.8 eV off. All those tests but the oxygen vacancies' had VASP's energies for the supercells, and not our DFT code's. The cells weren't relaxed again in our DFT code, which would usually change the energies only slightly. A capture's relaxation and emission peak are more sensitive to that."}, "notes": ["The remaining notes are on the crystal's structure and ground state.", "The measured crystal that matches it was made under high pressure, and may be only metastable at normal pressure.", "The gap in r²SCAN is typically 20 to 30% too narrow, by our tests."], "caution": "Some of these results are doubtful; see the notes after them.", "structure": {"cell": {"a": 4.177, "c": 6.535}, "sites": [["Li", "4a", 0, 0, 0], ["B", "4b", 0, 0, 0.5], ["O", "8d", 0.3412, 0.25, 0.125]], "relaxed_in": "r²SCAN", "starting_structure": "a measured one from the Crystallography Open Database"}, "values": {"host_band_gap_eV": 9.21, "stable_charges": [3, 1, -1, -2, -3], "further_charges_may_be_stable": true, "transition_levels": [{"charges": "+3/+1", "above_valence_band_eV": 3.54, "below_conduction_band_eV": 5.67}, {"charges": "+1/-1", "above_valence_band_eV": 5.69, "below_conduction_band_eV": 3.52}, {"charges": "-1/-2", "above_valence_band_eV": 7.34, "below_conduction_band_eV": 1.88}, {"charges": "-2/-3", "above_valence_band_eV": 8.0, "below_conduction_band_eV": 1.21}], "formation_energy_with_fermi_level_at_valence_band_top_eV": {"+3": -6.8, "+1": 0.29, "0": 6.24, "-1": 11.67, "-2": 19.01, "-3": 27.01}, "formation_energy_with_fermi_level_in_mid_gap_eV": 4.9, "growth_for_these_energies": {"favours_the_defect": "most", "chemical_potentials_from_elements_at_0_K_eV": {"B": -0.12}, "in_equilibrium_with": ["solid B₆O from the Materials Project", "solid Li₃BO₃ from the Materials Project"]}, "opposite_growth": {"chemical_potentials_from_elements_at_0_K_eV": {"B": -5.25}, "in_equilibrium_with": ["O₂ gas at 1000 K and 1 bar", "solid Li₃BO₃ from the Materials Project"], "adds_to_formation_energy_eV": 5.13}, "unpaired_electrons": {"+3": 0, "+1": 0, "-1": 0, "-2": 1, "-3": 0}, "capture_of_a_carrier": {"charge_before": -1, "captures": "hole", "zero_phonon_line_eV": 5.43, "relaxation_energy_eV": 1.22, "mean_phonon_energy_meV": null, "huang_rhys_factor": null, "classical_barrier_to_nonradiative_capture_eV": null, "emission_peak_if_radiative_eV": 4.21, "emission_width_at_300_K_eV": null}}, "ground_state": {"method": "r²SCAN", "program": "our DFT code", "energy_above_hull_meV_per_atom": 0, "magnetic_order": "none"}, "notes_on_the_results": {"notes": ["Charges from +3 to −3 were calculated, in a supercell of 128 atoms whose images lie 10.6 Å apart. There, at one mean-value k-point, away from Γ, VASP relaxed about 47 defect structures with PBEsol, and then, with r²SCAN, the best at each charge that the defect held. A relaxation stops, often at its first step in the second functional, once it is predicted to gain under 4 meV more in the first or 8 meV in the second, and that gain is counted. One that runs out of steps may have up to 50 meV left. The size correction (after Kumagai and Oba) uses a static permittivity of 6.5 to 9.9 by axis.", "Aligned by the mean electrostatic potential, HSE06's valence-band top lies 0.90 eV below r²SCAN's, and its conduction-band bottom 0.20 eV above r²SCAN's, whose gap is 8.11 eV with the supercell's settings. Unless it is said below, a deep level stays put while those edges move, so its depth changes by that edge's shift.", "The formation energies and levels are from single points in our DFT code with r²SCAN, at the same k-point, on the structures that VASP relaxed: the perfect cell's and the defect's at charges of +3, +2, +1, 0, −1, −2 and −3. The elements' energies are our DFT code's too, as the chemical potentials are. The structures, the spins, the orbitals that decide which states count and the relaxation that follows a capture are VASP's. So are r²SCAN's own gap and band edges above, and the energy by which the perfect crystal traps a carrier, which therefore compares only roughly with the energies here.", "The level (+3/+1) takes more than one electron at once (negative U), and there the charge +2 lies 1.73 eV higher. The level (+1/−1) takes more than one electron at once (negative U), and there the charge 0 lies 0.26 eV higher.", "At a charge of +3, it has 4 O at 1.43 to 1.50 Å. At a charge of +1, it has 2 O at 1.34 to 1.38 Å and 1 B at 1.55 Å, and one B atom has moved 0.8 Å away from it. At a charge of −1, it has 1 O at 1.31 Å, and one O atom has moved 1.3 Å away from it. At a charge of −2, with one unpaired electron and 53% of the atoms' spin on one B, it has 1 O at 1.44 Å and 2 B at 1.60 Å, and one O atom has moved 1.4 Å away from it. At a charge of −3, it has 1 O at 1.46 Å and 2 B at 1.48 to 1.59 Å, and one O atom has moved 1.4 Å away from it.", "From its element at 0 K, whatever else that would form, it costs 0.13 eV less.", "At a charge of −1 the defect can capture a hole from the valence-band top, which frees 5.43 eV. The atoms then move, and give 1.22 eV to phonons, so the emission peaks at 4.21 eV. Of that relaxation, 0.47 eV is the correction for the cell's size, mostly for the ions' polarisation beyond it. The motion and its forces are only those within the cell. By the forces that set off that motion, the phonons' mean energy is 139 meV, and so the Huang–Rhys factor is 8.8. That makes the band 0.97 eV wide at half its height in the cold, and 0.98 eV at 300 K. The two states' parabolas cross 3.6 eV up, which is the classical barrier to capture without light. Any error in HSE06's gap passes into these energies. This capture is at the level (0/−1), 5.43 eV above the valence-band top and 3.78 eV below the conduction-band bottom. That isn't among the levels above, since the state at a charge of 0 misses being stable by 0.26 eV where it comes nearest. In that state, with one unpaired electron and 79% of the atoms' spin on one O and three B, it has 1 O at 1.26 Å, and one O atom has moved 1.3 Å away from it. The final charge also has a metastable structure, and it wasn't tested whether the atoms would pass through that. If they do, the relaxation energy includes the further fall from it, and one pair of parabolas doesn't describe the move. So the phonons' energy, the Huang–Rhys factor, the width and the barrier are in doubt. The hole is taken from its band's edge, though by this method it first traps itself in this crystal, by 0.89 eV, which would lower the zero-phonon line by as much. In our tests in GaN, this method's emission peaks were 0.15 to 0.9 eV too low.", "Where this defect's charge is −2 or −3, an atom has left its site, or a carrier lies some way off, so the defect has no clear centre. The size correction's point charge is then put at whichever of several places, among the defect's parts, makes the correction largest. One point charge describes so extended a defect only roughly, so those energies and their levels are less sure.", "With the Fermi level at the valence-band top, the formation energy is −1.52 eV at a charge of +2. By these runs that charge is never stable.", "O₂ is taken as no richer than at 1000 K and 1 bar, and all else is at 0 K. With the Fermi level less than 2.27 eV above the valence-band top, or less than 0.21 eV below the conduction-band bottom, its energy is below zero, so it would form until it had pushed the Fermi level back.", "The size correction reaches 2.4 eV, so the energy at a charge of +3 and −3 is less sure. Each charge's spin was chosen at a k-point that splits degenerate levels, and in PBEsol unless another came close there, so a higher one may be the true one. Only its likeliest places were calculated, so a lower one may have been missed. Only the nearest neighbours are listed, so longer bonds may be left out. HSE06 often makes so wide a gap too narrow, by a few tenths of an eV or, in the widest, by over 2 eV, so levels may lie further from one edge or both than is given, and one just inside the true gap may be missed. The edges' error also passes into the formation energies of charged states, and of those with a shallow or localised carrier.", "The search started with this B in the crystal's open spaces, in a bond, and sharing a site with an atom of each element, though the outermost charges may have begun only in the open spaces. Where that left a charge with several likely forms, r²SCAN relaxed each, and chose among them. A lower form that none of the starts leads to isn't ruled out."]}, "run_times": {"this_property": ["Our DFT code, r²SCAN single point (8 atoms, 144 k-points): 5 s on 4 vCPUs (AMD EPYC).", "Our DFT code, HSE06 single point with band energies (8 atoms, 5×5×5 k-mesh, bands at 3 k-points): 12 s on 16 vCPUs (AMD EPYC).", "Our DFT code, r²SCAN single point with band energies (8 atoms, 7×7×7 k-mesh, bands at 4 k-points): 5 s on 4 vCPUs (AMD EPYC).", "Our DFT code, r²SCAN DFPT Γ-point phonons, permittivity and Born charges with their ground state (8 atoms, 144 k-points, further k-points of its own for the field's response): 16 s on 4 vCPUs (AMD EPYC).", "pydefect, finite-size charge corrections, 54 runs: 2 to 5 s each on 4 vCPUs, summing to 2.7 min.", "Our DFT code, r²SCAN single point, 8 runs (1 k-point): from 17 s (129 atoms, charged cell) to 72 s (129 atoms, spin-polarised, charged cell) on 4 vCPUs (Intel Xeon), summing to 5.0 min.", "Its runs, timed or not, include those on the perfect crystal, and any on an element, but not those behind its hull of competing phases."]}}